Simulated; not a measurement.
{"formula": "K3AsO3S", "space_group": "R3c", "property": "refractive index and optical absorption", "method": {"name": "r²SCAN by independent particles, moved to HSE06's gap, without excitons, local fields, phonons or spin–orbit coupling", "program": "dft", "known_error": "In our tests on 54 crystals with direct gaps over 1.2 eV, it missed the refractive index measured below the gap by 3% on average, while Abbe numbers were about a quarter too high, and absorption near the edge was often only half the measured."}, "notes": ["Local fields, which are strong in a molecule or a molecular ion, would lower the index most along its bonds, and can halve the birefringence.", "The remaining notes are on the crystal's structure and ground state.", "The gap in r²SCAN is typically 20 to 30% too narrow, by our tests."], "structure": {"cell": {"a": 9.488, "c": 13.229}, "sites": [["K", "18b", 0.0039, 0.313, 0], ["As", "6a", 0, 0, 0.2838], ["O", "18b", 0.0095, 0.1736, 0.8248], ["S", "6a", 0, 0, 0.1172]], "relaxed_in": "r²SCAN", "starting_structure": "a calculated one, made by putting other elements into a structure from the Materials Project or the Crystallography Open Database and relaxing it with the learned potential PET-OMat"}, "values": {"refractive_index_at_long_wavelengths": 1.68, "electronic_permittivity": 2.81, "refractive_index_at_589_nm": 1.7, "refractive_index_at_589_nm_by_polarisation": {"across c": 1.67, "along c": 1.77}, "birefringence_at_long_wavelengths": 0.089, "birefringence_at_589_nm": 0.102, "abbe_number": 34, "onset_of_direct_absorption_at_1_per_μm_eV": 5.0, "onset_above_band_gap_eV": 0.25, "onset_of_direct_absorption_at_10_per_μm_eV": 5.75, "direct_absorption_at_589_nm_per_μm": 0, "efficiency_of_an_ideal_solar_cell_0.5_μm_thick_by_direct_absorption_percent": 0.0}, "ground_state": {"method": "r²SCAN", "program": "dft", "energy_above_hull_meV_per_atom": 0, "magnetic_order": "none"}, "notes_on_the_results": {"notes": ["Every transition is moved up by 0.82 eV, which makes the least direct gap 4.76 eV, as in HSE06. That is also its band gap.", "The transition across r²SCAN's least direct gap, at Γ, is weak: its Kane energy 2|p|²/m is 0.05 eV, as a mean over polarisations (0.07 across c and 0.00 along c). That is summed over the 2 transitions within about 0.03 eV of the lowest. The first transition at that point whose mean Kane energy is 1 eV or more lies 0.18 eV higher.", "Some polarisation reaches 1 per μm at 4.97 eV, and at 5.29 eV all of them do, a spread of 0.33 eV. By axis, it is first reached at 4.97 eV across c and 5.29 eV along c.", "Up to 12 eV, the mean ε₂, smoothed by 0.1 eV, has 5 peaks, of which the lowest in energy and the most prominent are 2.8 at 6.4 eV, 3.5 at 7.1 eV, 4.6 at 9.6 eV and 2.7 at 10.9 eV.", "The onsets share the error of HSE06's gap. In our tests on crystals other than halides to which it gave 4 to 6 eV, HSE06 missed 14 measured band gaps by 0.4 eV on average, nearly always too narrow, and 28 edges of absorption by as much, either way."]}, "run_times": {"this_property": ["HSE06 single point with band energies (16 atoms, 3×3×3 k-mesh, bands at 4 k-points): 63 s on 16 vCPUs (Intel Xeon).", "r²SCAN single point with independent-particle optics (16 atoms, 54 k-points, 132 bands, k·p interpolation between the k-points): 33 s on 4 vCPUs (AMD EPYC).", "r²SCAN single point with independent-particle optics (16 atoms, 54 k-points, 1 k-point for the optics, 34 empty bands): 15 s on 4 vCPUs (AMD EPYC).", "Together these used 20 vCPU-minutes."]}}